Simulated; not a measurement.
{"formula": "K2MgCl4", "space_group": "I4/mmm", "property": "band gap under pressure", "method": {"name": "r²SCAN+rVV10, from cells of slightly less and more volume with the shape and atoms relaxed, at 0 K", "program": "our DFT code", "known_error": "In our tests of r²SCAN on nine mostly stiff crystals without moments, the gap's dE/d ln V was on average 1.0 eV from the measured one and its dE/dP 7 meV per GPa, though a soft crystal's error per GPa can be many times that."}, "notes": ["The remaining notes are on the crystal's structure and ground state.", "The gap of a halide in r²SCAN+rVV10 is typically 25 to 35% too narrow, by our tests."], "caution": "The crystal's structure or ground state is in some doubt; see the notes after the results.", "structure": {"cell": {"a": 4.896, "c": 15.502}, "sites": [["K", "4e", 0, 0, 0.3583], ["Mg", "2a", 0, 0, 0], ["Cl", "4c", 0, 0.5, 0], ["Cl", "4e", 0, 0, 0.1612]], "relaxed_in": "r²SCAN+rVV10", "starting_structure": "a calculated one from the Materials Project"}, "values": {"gap_slope_with_pressure_meV_per_GPa": 163, "gap_slope_with_log_volume_eV": -4.44, "least_direct_gap_slope_with_log_volume_eV": -4.48, "hydrostatic_bulk_modulus_GPa": 27.3}, "ground_state": {"method": "r²SCAN+rVV10", "program": "our DFT code", "energy_above_hull_meV_per_atom": 14, "band_gap_eV": 5.69, "magnetic_order": "none"}, "notes_on_the_results": {"notes": ["With 2% less and more volume (steps of 0.02 in ln V), and the shape and atoms relaxed, the pressure changes by +0.57 and −0.52 GPa, which is a bulk modulus of 27.3 GPa. Each 1% of volume changes a by 0.35% and c by 0.31%.", "The r²SCAN+rVV10 gap changes by +90 meV when squeezed and by −88 meV when stretched, so dE/d ln V is −4.44 eV and dE/dP is 162.8 meV per GPa.", "The least direct gap changes by +90 meV when squeezed and by −89 meV when stretched, so its dE/d ln V is −4.48 eV and its dE/dP is 164.2 meV per GPa.", "The remaining notes are on the crystal's structure and ground state.", "Only estimates put some other structures of this formula higher, so one may still be lower. They rest partly on a stored DFT result in ABINIT's r²SCAN, shifted by a fit to the scale of our DFT code's r²SCAN+rVV10, and partly on a structure that a learned potential relaxed, and DFT didn't."]}, "run_times": {"this_property": ["Our DFT code, r²SCAN+rVV10 relaxation in a fixed cell, 5 runs (7 atoms, 243 k-points): from 6 s (1 step) to 13 s (4 steps) on 16 vCPUs (AMD EPYC), summing to 42 s.", "Our DFT code, r²SCAN+rVV10 single point with band energies, 3 runs (7 atoms, 75 k-points, bands at 30 k-points): 9 to 11 s each on 4 vCPUs (AMD EPYC), summing to 30 s.", "Together these used 13 vCPU-minutes."]}}